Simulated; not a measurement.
{"formula": "Cu2ZnSiSeS3", "space_group": "Cm", "property": "shifts of the vibrations at Γ with pressure", "method": {"name": "harmonic modes at Γ, from force constants by perturbation theory in r²SCAN, in cells with 2% less and more volume, with the shape and atoms relaxed", "program": "The DFT code, with our own scripts for the modes and their slopes", "known_error": "In our tests on 14 insulators without moments, half of 62 measured slopes, all under 10 cm⁻¹ per GPa, were met within 0.4, and nine in ten within 1.1."}, "notes": ["A Grüneisen parameter is −d ln ν/d ln V, and a slope is that times the frequency over the bulk modulus, both at zero pressure and 0 K.", "In our tests, two codes' Grüneisen parameters differed by up to 0.15 for lines above 170 cm⁻¹, and mostly by up to 0.4 for those from 90 to 150, and none under 90 was compared. For a line near 90 cm⁻¹ that pressure softens fast, they were −5.9 and −4.4.", "Polar modes are taken at their transverse frequencies.", "The cell's angles change too, so the axes' changes needn't add up to the volume's.", "The remaining notes are on the crystal's structure and ground state.", "r²SCAN puts Cu's and Ag's filled d levels too high, so such a compound's gap is typically 0.6 to 1.1 eV too narrow, and can close."], "structure": {"cell": {"a": 7.52, "b": 7.457, "c": 6.494, "beta": 125}, "sites": [["Cu", "4b", 0, 0.2341, 0], ["Zn", "2a", 0.4942, 0, 0.4802], ["Si", "2a", 0.9834, 0, 0.4815], ["Se", "2a", 0.3543, 0, 0.7406], ["S", "2a", 0.8759, 0, 0.7255], ["S", "4b", 0.3677, 0.2673, 0.2394]], "relaxed_in": "r²SCAN", "starting_structure": "a calculated one from the Open Quantum Materials Database"}, "values": {"highest_mode_slope_cm-1_per_GPa": 7.1, "highest_mode_gruneisen_parameter": 1.21, "least_gruneisen_parameter_of_modes_from_50_cm-1": -0.6, "modes": [{"frequency_cm-1": 78, "symmetry": "A′", "allowed_in": "Raman and infrared", "gruneisen_parameter": -0.6, "slope_cm-1_per_GPa": -0.6, "kinetic_energy_and_motion": "Cu 45%, Zn 30%"}, {"frequency_cm-1": 79, "symmetry": "A″", "allowed_in": "Raman and infrared", "gruneisen_parameter": -0.5, "slope_cm-1_per_GPa": -0.5, "kinetic_energy_and_motion": "Zn 41%, Cu 35%"}, {"frequency_cm-1": 90, "symmetry": "A″", "allowed_in": "Raman and infrared", "gruneisen_parameter": 0.9, "slope_cm-1_per_GPa": 1.0, "kinetic_energy_and_motion": "Cu 84%"}, {"frequency_cm-1": 109, "symmetry": "A′", "allowed_in": "Raman and infrared", "gruneisen_parameter": 1.0, "slope_cm-1_per_GPa": 1.3, "kinetic_energy_and_motion": "Cu 72%"}, {"frequency_cm-1": 118, "symmetry": "A″", "allowed_in": "Raman and infrared", "gruneisen_parameter": 1.6, "slope_cm-1_per_GPa": 2.2, "kinetic_energy_and_motion": "Cu 85%"}, {"frequency_cm-1": 118, "symmetry": "A′", "allowed_in": "Raman and infrared", "gruneisen_parameter": 0.6, "slope_cm-1_per_GPa": 0.9, "kinetic_energy_and_motion": "Zn 61%, Cu 16%"}, {"frequency_cm-1": 163, "symmetry": "A′", "allowed_in": "Raman and infrared", "gruneisen_parameter": 2.2, "slope_cm-1_per_GPa": 4.3, "kinetic_energy_and_motion": "Cu 51%, Se 35%"}, {"frequency_cm-1": 182, "symmetry": "A″", "allowed_in": "Raman and infrared", "gruneisen_parameter": 2.4, "slope_cm-1_per_GPa": 5.2, "kinetic_energy_and_motion": "Se 38%, Cu 36%"}, {"frequency_cm-1": 193, "symmetry": "A′", "allowed_in": "Raman and infrared", "gruneisen_parameter": 1.92, "slope_cm-1_per_GPa": 4.4, "kinetic_energy_and_motion": "Zn 35%, Cu 21%, Se 18%"}, {"frequency_cm-1": 216, "symmetry": "A″", "allowed_in": "Raman and infrared", "gruneisen_parameter": 1.52, "slope_cm-1_per_GPa": 3.9, "kinetic_energy_and_motion": "S 30%, Se 30%, Zn 16%"}, {"frequency_cm-1": 221, "symmetry": "A′", "allowed_in": "Raman and infrared", "gruneisen_parameter": 1.65, "slope_cm-1_per_GPa": 4.3, "kinetic_energy_and_motion": "Se 46%, S 23%"}, {"frequency_cm-1": 274, "symmetry": "A′", "allowed_in": "Raman and infrared", "gruneisen_parameter": 2.08, "slope_cm-1_per_GPa": 6.8, "kinetic_energy_and_motion": "S 72%, Cu 16%; stretches Cu–S"}, {"frequency_cm-1": 281, "symmetry": "A″", "allowed_in": "Raman and infrared", "gruneisen_parameter": 1.65, "slope_cm-1_per_GPa": 5.5, "kinetic_energy_and_motion": "S 92%; stretches Cu–S"}, {"frequency_cm-1": 285, "symmetry": "A″", "allowed_in": "Raman and infrared", "gruneisen_parameter": 1.85, "slope_cm-1_per_GPa": 6.3, "kinetic_energy_and_motion": "S 84%"}, {"frequency_cm-1": 300, "symmetry": "A′", "allowed_in": "Raman and infrared", "gruneisen_parameter": 1.61, "slope_cm-1_per_GPa": 5.8, "kinetic_energy_and_motion": "S 82%"}, {"frequency_cm-1": 309, "symmetry": "A′", "allowed_in": "Raman and infrared", "gruneisen_parameter": 1.36, "slope_cm-1_per_GPa": 5.0, "kinetic_energy_and_motion": "S 86%"}, {"frequency_cm-1": 320, "symmetry": "A″", "allowed_in": "Raman and infrared", "gruneisen_parameter": 1.71, "slope_cm-1_per_GPa": 6.5, "kinetic_energy_and_motion": "S 89%; stretches Cu–S"}, {"frequency_cm-1": 338, "symmetry": "A′", "allowed_in": "Raman and infrared", "gruneisen_parameter": 1.12, "slope_cm-1_per_GPa": 4.5, "kinetic_energy_and_motion": "S 75%"}, {"frequency_cm-1": 436, "symmetry": "A′", "allowed_in": "Raman and infrared", "gruneisen_parameter": 1.16, "slope_cm-1_per_GPa": 6.0, "kinetic_energy_and_motion": "Si 63%, S 32%; stretches Si–S"}, {"frequency_cm-1": 464, "symmetry": "A″", "allowed_in": "Raman and infrared", "gruneisen_parameter": 1.24, "slope_cm-1_per_GPa": 6.9, "kinetic_energy_and_motion": "Si 60%, S 39%; stretches Si–S"}, {"frequency_cm-1": 489, "symmetry": "A′", "allowed_in": "Raman and infrared", "gruneisen_parameter": 1.21, "slope_cm-1_per_GPa": 7.1, "kinetic_energy_and_motion": "Si 62%, S 37%; stretches Si–S"}], "bulk_modulus_GPa": 84, "percent_change_of_axes_for_1_percent_of_volume": {"a": 0.32, "b": 0.34, "c": 0.33}}, "ground_state": {"method": "r²SCAN", "program": "dft", "energy_above_hull_meV_per_atom": 10, "magnetic_order": "none"}, "notes_on_the_results": {"notes": ["A separate calculation of its harmonic spectrum, by frozen waves, found no imaginary mode at its own wavevectors."]}, "run_times": {"this_property": ["r²SCAN relaxation in a fixed cell, 7 runs (8 atoms, 245 k-points): from 11 s (1 step) to 40 s (5 steps) on 16 vCPUs (AMD EPYC), summing to 2.5 min.", "r²SCAN DFPT Γ-point phonons with their ground state, 3 runs (8 atoms, 147 k-points): 24 to 28 s each on 16 vCPUs, summing to 76 s.", "Together these used 61 vCPU-minutes."]}}